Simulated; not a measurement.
{"formula": "YRh2Ga3", "space_group": "Cmcm", "property": "relaxed structure and formation energy", "method": {"name": "r²SCAN", "program": "dft", "known_error": "On alloys and other crystals with few anions or none in our tests, it missed measured formation enthalpies by 0.05 eV per atom and volumes by 1.5% on average. Its competing phases and elements may have used any of our builds. Put on one zero, their energies agreed within 0.13 meV per atom in nine of ten, but about one magnetic run in fifty ended in another state."}, "notes": ["A learned potential took the relaxation's first steps, and DFT finished it. No distortion of lower symmetry was looked for, except any that an order of spins or orbitals brings, so the crystal may be unstable against one.", "The hull is built from a list of measured and predicted phases of these elements, in the same method. Most of those were relaxed by a learned potential and then loosely by DFT, which in a few left the potential's cell as it was.", "In our tests the cohesive energies of 22 transition metals missed by 0.4 eV per atom on average, and a compound carries its elements' errors in proportion.", "The states at the Fermi level are averaged over about 0.1 eV.", "A label such as Ga1 counts that element's sites, in the structure's order.", "The formation energy is relative to hcp Y (ferromagnetic in r²SCAN, unlike the real metal; the moments lower that metal by about 40 meV per Y atom), fcc Rh and α-Ga.", "Our list of phases has no other structure of this formula, so none was compared."], "values": {"formation_energy_eV_per_atom": -0.806, "energy_above_hull_meV_per_atom": 46, "cohesive_energy_eV_per_atom": 4.73, "band_gap_eV": 0.0, "states_at_fermi_level_per_eV_per_atom": 0.36, "unenhanced_sommerfeld_coefficient_mJ_per_K2_per_mol_of_atoms": 0.85, "density_g_per_cm3": 8.13, "volume_Å3_per_atom": 17.16, "magnetic_order": "none", "dimensions_of_bonding": 3, "is_polar": false, "nearest_neighbours_Å": {"Rh–Ga": 2.46, "Y–Ga": 2.98}, "neighbours": {"Y": "9 Ga (1 at 2.98, 2 at 3.24 and 6 at 3.28 Å), 4 Rh at 3.15 Å and 2 Y at 3.60 Å", "Rh": "6 Ga (2 at 2.46, 2 at 2.50 and 2 at 2.66 Å), 2 Rh at 2.83 Å and 2 Y at 3.15 Å", "Ga1": "4 Rh at 2.50 Å, 4 Ga (2 at 2.55 and 2 at 2.85 Å) and 1 Y at 2.98 Å", "Ga2": "4 Rh (2 at 2.46 and 2 at 2.66 Å), 4 Ga (1 at 2.55, 1 at 3.09 and 2 at 3.26 Å) and 4 Y (1 at 3.24 and 3 at 3.28 Å)"}, "lowest_mixture_of_other_formulas": [{"formula": "Y2Rh3Ga5", "space_group": "Ibam", "share_of_atoms": 0.833, "formation_energy_eV_per_atom": -0.876, "structure_is_from": "OQMD"}, {"formula": "RhGa", "space_group": "Pm-3m", "share_of_atoms": 0.167, "formation_energy_eV_per_atom": -0.727, "structure_is_from": "the Materials Project"}], "energy_above_that_mixture_meV_per_atom": 46}, "structure": {"cell": {"a": 9.279, "b": 7.853, "c": 5.65}, "sites": [["Y", "4c", 0, 0.1424, 0.25], ["Rh", "8e", 0.278, 0, 0], ["Ga", "4c", 0, 0.5214, 0.25], ["Ga", "8g", 0.1663, 0.7797, 0.25]], "relaxed_in": "r²SCAN", "before_relaxation": {"source": "a calculated one from the Alexandria database", "space_group": "Cmcm", "cell": {"a": 9.306, "b": 7.958, "c": 5.697}, "sites": [["Y", "4c", 0, 0.1386, 0.25], ["Rh", "8e", 0.2761, 0, 0], ["Ga", "4c", 0, 0.5126, 0.25], ["Ga", "8g", 0.1643, 0.7783, 0.25]]}}, "notes_on_the_results": {"notes": ["No lower state came from starting with parallel spins."]}, "run_times": {"relaxation_and_ground_state": ["The learned potential PET-MAD, first guess at the structure, which DFT may not use (12 atoms): 11 s on 4 vCPUs (Intel Xeon).", "r²SCAN single point, 5 runs (12 atoms): from 18 s (48 k-points, spin-polarised) to 42 s (420 k-points) on 4 vCPUs (Intel Xeon), summing to 2.5 min.", "r²SCAN relaxation (12 atoms, 180 k-points, 6 steps): 6 s on 16 vCPUs (AMD EPYC).", "r²SCAN single point with band energies (12 atoms, 240 k-points, bands at 197 k-points): 12 s on 16 vCPUs (AMD EPYC).", "Together these used 15 vCPU-minutes."]}}